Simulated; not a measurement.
{"formula": "BaAgGa2Si", "space_group": "Imm2", "property": "Bader charges", "method": {"name": "r²SCAN, with Bader's analysis of the density", "program": "our DFT code", "known_error": "In our tests on over 100 crystals, our DFT code's and VASP's mean charges of an element differed by 0.01 e in the median, and by about 0.3 e at most, in perchlorates, where our DFT code's match a calculation with all the electrons."}, "notes": ["Sites are numbered by element in the order of the structure's list, and are given only where an element's atoms differ by 0.05 e or more.", "A Bader charge is not an oxidation state: in a salt it's usually smaller, and in an alloy it also counts how the atoms share the space.", "Our own script averages the atoms' charges, and gives any maximum of the density on a bond between two like atoms of a non-metal or metalloid to those atoms.", "Electrons between the atoms, as in an electride, count as an atom's unless the density has a maximum there."], "values": {"mean_charges_e": {"Ba": 1.22, "Ag": -0.41, "Ga": -0.11, "Si": -0.58}, "charges_of_unlike_sites_e": {"Ga1": -0.2, "Ga2": -0.03}, "mean_basin_volumes_Å3": {"Ba": 25.4, "Ag": 22.0, "Ga": 20.0, "Si": 22.8}}, "structure": {"cell": {"a": 4.446, "b": 4.581, "c": 10.82}, "sites": [["Ba", "2a", 0, 0, 0], ["Ag", "2b", 0, 0.5, 0.2544], ["Ga", "2a", 0, 0, 0.6159], ["Ga", "2b", 0, 0.5, 0.7475], ["Si", "2a", 0, 0, 0.3794]], "relaxed_in": "r²SCAN", "starting_structure": "a calculated one from the Alexandria database"}, "ground_state": {"method": "r²SCAN", "program": "our DFT code", "energy_above_hull_meV_per_atom": 45, "magnetic_order": "none"}, "run_times": {"this_property": ["Our DFT code, r²SCAN single point with Bader charges (5 atoms, 864 k-points): 34 s on 4 vCPUs (AMD EPYC)."]}}